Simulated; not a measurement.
{"formula": "VS2", "space_group": "R-3m", "property": "magnetic ground state among collinear orders", "method": {"name": "r²SCAN+rVV10", "program": "dft", "known_error": "On metals of V to Ni other than oxides and halides in our tests, it told rightly whether a magnet has a net moment or is an antiferromagnet in 82 of 96, made strong magnets' net moments 14% too large on average, and gave moments to 13 of 22 that have no magnetic order. Its competing phases and elements may have used any of our builds. Put on one zero, their energies agreed within 0.13 meV per atom in nine of ten, but about one magnetic run in fifty ended in another state."}, "notes": ["The moments are spins alone, and a site's is that within a sphere whose radius is about 0.4 of its atom's shortest bond.", "A label such as S1 counts that element's sites, in the structure's order.", "The polarisation is averaged over about 0.1 eV.", "Moments that are too large can reverse the polarisation's sign, as they do in iron.", "In our tests, without rVV10, r²SCAN made most magnetic metals' net moments too large, a few by over half. A weak moment can be several times too large, and even a large one may not be real."], "caution": "Some of these results are doubtful; see the notes after them.", "values": {"magnetic_order": "ferromagnetic", "kind_of_order_is_decided_in_this_method": false, "net_moment_μB_per_formula_unit": 0.99, "magnetisation_T": 0.22, "site_moments_μB": {"V": 1.04, "S1": -0.1, "S2": -0.1}, "spin_polarisation_at_fermi_level_percent": 51, "list_of_orders": [{"order": "parallel spins", "energy_meV_per_magnetic_atom": 0}, {"order": "spins opposed in none of the V–V pairs at 3.25 Å, none at 5.75 Å and all at 6.23 Å", "energy_meV_per_magnetic_atom": 1.5}, {"order": "spins opposed in none of the V–V pairs at 3.25 Å, all at 5.75 Å and none at 6.23 Å", "energy_meV_per_magnetic_atom": 1.7}, {"order": "spins opposed in none of the V–V pairs at 3.25 Å, all at 5.75 Å and all at 6.23 Å", "energy_meV_per_magnetic_atom": 2.7}]}, "structure": {"cell": {"a": 3.252, "c": 35.063}, "sites": [["V", "6c", 0, 0, 0.082], ["S", "6c", 0, 0, 0.2107], ["S", "6c", 0, 0, 0.3748]], "relaxed_in": "r²SCAN+rVV10", "starting_structure": "a calculated one from the Open Quantum Materials Database"}, "ground_state": {"method": "r²SCAN+rVV10", "program": "dft", "energy_above_hull_meV_per_atom": 31}, "notes_on_the_results": {"notes": ["By their coarse meshes of k-points, the list's energies can be several meV off.", "Another structure of this formula, one from the Materials Project in space group P6_3/mmc, lies 17 meV per atom below the crystal.", "The magnetic order is undecided, since the lowest states are too close to rank with confidence. One of them has opposed spins and no net moment, and the values are for another.", "This is the lowest state found from 11 collinear starts. The list's distances and energies, per V, are from rougher runs with fewer k-points, on the structure relaxed from parallel spins. With the two compared states relaxed and with the full k-points, the best other state lies 1.3 meV per V higher. The list leaves out further states, from +47 up.", "The V ions lie on a symmetry axis and, by a rough count from the net moment, may have their d level partly filled, and no run started from a Jahn–Teller distortion that alternates from ion to ion. So r²SCAN+rVV10 could have missed a gap that needs such a distortion, or an order of the orbitals or charges.", "The ground state's bands, in r²SCAN+rVV10, touch or overlap only slightly, and that functional can close a real gap."]}}